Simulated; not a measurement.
{"formula": "Sc4AuGeC2", "space_group": "P-6m2", "property": "magnetic moments under pressure", "method": {"name": "r²SCAN, from cells of slightly less and more volume with the shape and atoms relaxed, at 0 K", "program": "dft", "known_error": "In our tests of r²SCAN on three strongly magnetic metals, the net moment's fall with pressure was within 12% of the measured one in two of them, but three times too small in YFe₂, and in 29 crystals whose d ln m/d ln V was 1 or more, another meta-GGA found no magnetic order in half, and typically differed by a factor of two in the rest."}, "notes": ["The values leave out spin–orbit coupling."], "caution": "The crystal's structure or ground state is in some doubt; see the notes after the results.", "values": {"log_moment_slope_with_log_volume": 2.28, "hydrostatic_bulk_modulus_GPa": 110}, "structure": {"cell": {"a": 3.362, "c": 13.641}, "sites": [["Sc", "2g", 0, 0, 0.3386], ["Sc", "2h", "1/3", "2/3", 0.1599], ["Au", "1a", 0, 0, 0], ["Ge", "1d", "1/3", "2/3", 0.5], ["C", "2i", "2/3", "1/3", 0.2466]], "relaxed_in": "r²SCAN", "starting_structure": "a calculated one from the Open Quantum Materials Database"}, "ground_state": {"method": "r²SCAN", "program": "dft", "energy_above_hull_meV_per_atom": 55, "magnetic_order": "ferromagnetic", "kind_of_order_is_decided_in_this_method": false}, "notes_on_the_results": {"notes": ["With 2% less and more volume (steps of 0.02 in ln V), and the shape and atoms relaxed, in the same magnetic order, the pressure changes by +2.29 and −2.11 GPa, which is a bulk modulus of 110 GPa. Each 1% of volume changes a by 0.32% and c by 0.36%.", "The integral of the spin density's size, which is 0.09 μB per atom, changes by −5.15% when squeezed and by +3.96% when stretched, so d ln m/d ln V is 2.28. The net moment changes by −0.034 and +0.026 μB per formula unit.", "The remaining notes are on the crystal's structure and ground state.", "The magnetic order is undecided, since a rougher run with opposed spins, which are slight within the atomic spheres, ended near or below parallel spins and wasn't followed up. DFT often gives a metal weak moments that the real one lacks, so this one's may not be real."]}, "run_times": {"this_property": ["r²SCAN relaxation in a fixed cell, 7 runs (8 atoms, 900 k-points, spin-polarised): from 19 s to 55 s (both of those: 3 steps) on 16 vCPUs (Intel Xeon), summing to 4.3 min."]}}